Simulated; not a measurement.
{"formula": "CoFeS2", "space_group": "Aem2", "property": "band gap and magnetic moments under pressure", "method": {"name": "r²SCAN+rVV10, from cells of slightly less and more volume with the shape and atoms relaxed, at 0 K", "program": "dft", "known_error": "In our tests of r²SCAN on nine mostly stiff crystals without moments, the gap's dE/d ln V was on average 1.0 eV from the measured one and its dE/dP 7 meV per GPa, though a soft crystal's error per GPa can be many times that, and those tests say nothing of a magnet's slopes."}, "notes": ["Its molecules, chains or layers are only weakly bound to one another, so the modulus, and any slope per GPa, is rough.", "The remaining notes are on the crystal's structure and ground state.", "r²SCAN's large moments can open a gap in a chalcogenide or pnictide of Fe, Co or Ni that is really a metal, as FeSe is, though a real gap may also be over twice as wide.", "r²SCAN+rVV10 can choose the wrong magnetic order, or give one to a crystal that really has none."], "caution": "Some of these results are doubtful; see the notes after them.", "structure": {"cell": {"a": 3.65, "b": 7.683, "c": 10.077}, "sites": [["Co", "4a", 0, 0, 0], ["Fe", "4c", 0.4898, 0.25, 0.0198], ["S", "4b", 0.5, 0, 0.1389], ["S", "4c", 0.017, 0.25, 0.3834]], "relaxed_in": "r²SCAN+rVV10", "starting_structure": "a calculated one from the Alexandria database"}, "values": {"gap_slope_with_pressure_meV_per_GPa": null, "gap_slope_with_log_volume_eV": null, "least_direct_gap_slope_with_log_volume_eV": 1.88, "log_moment_slope_with_log_volume": 0.27, "hydrostatic_bulk_modulus_GPa": 27.4}, "ground_state": {"method": "r²SCAN+rVV10", "program": "dft", "energy_above_hull_meV_per_atom": 65, "band_gap_eV": 0.75, "magnetic_order": "antiferromagnetic"}, "notes_on_the_results": {"notes": ["With 2% less and more volume (steps of 0.02 in ln V), and the shape and atoms relaxed, in the same magnetic order, the pressure changes by +0.59 and −0.51 GPa, which is a bulk modulus of 27.4 GPa. Each 1% of volume changes a by 0.15%, b by 0.04% and c by 0.80%.", "The r²SCAN+rVV10 gap changes by −35 meV when squeezed and by +25 meV when stretched. Those make no single slope. The squeezed side alone gives a dE/d ln V of 1.77 eV and the stretched side 1.26, and neither counts as a result.", "The least direct gap changes by −40 meV when squeezed and by +35 meV when stretched, so its dE/d ln V is 1.88 eV and its dE/dP is −68.4 meV per GPa.", "The integral of the spin density's size, which is 1.35 μB per atom, changes by −0.55% when squeezed and by +0.51% when stretched, so d ln m/d ln V is 0.27.", "The remaining notes are on the crystal's structure and ground state.", "The crystal's relaxation began in space group P-4m2 with 4 atoms in the primitive cell, and didn't keep that symmetry."]}, "run_times": {"this_property": ["r²SCAN+rVV10 relaxation in a fixed cell, 6 runs (16 atoms, 144 k-points, spin-polarised): from 21 s (1 step) to 63 s (4 steps) on 16 vCPUs (AMD EPYC), summing to 3.6 min.", "r²SCAN+rVV10 single point with band energies, 3 runs (16 atoms, 144 k-points, spin-polarised): from 26 s to 33 s (both of those: bands at 39 k-points) on 16 vCPUs (AMD EPYC), summing to 87 s.", "Together these used 82 vCPU-minutes."]}}